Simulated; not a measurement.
{"formula": "CuHg2BSe4", "space_group": "I-4", "property": "surface energy and work function", "of": {"face": "(1 0 2)", "terminations": ["half a plane of Se, with CuHg2BSe at 0.33 Å beneath it as cut", "half a plane of Se, with 2 Se at 1.45 Å beneath it as cut"]}, "method": {"name": "r²SCAN on a slab", "program": "dft", "known_error": "In our r²SCAN tests, work functions were 0.2 eV too low on average and up to 0.7 (37 faces of 16 crystals), and five elements' mean surface energies within 21% of measurement; compounds' are untested."}, "notes": ["The surface stress is rough: in our test on one face of a metal, it went from 0.8 to 1.9 N/m with the mesh and the thickness.", "The cut leaves half of one plane on each side, and a face that ends in a whole plane can have very different values.", "The cut breaks 5.5 Hg–Se (2.66 to 2.73 Å), 2.7 Cu–Se (2.40 Å) and 1.6 B–Se (2.08 Å) bonds per nm², for the two new faces together.", "The slab's two sides differ, so its energy and stress are their means, and any pair of numbers is in the order of the terminations.", "The slab is bare and stoichiometric. A learned potential (PET-OMat) chose its cut and starting positions, from which r²SCAN relaxed it, with its middle held. A reconstruction may have been missed, and no other thickness was tried.", "The values leave out spin–orbit coupling.", "The remaining notes are on the crystal's structure and ground state.", "r²SCAN puts Cu's and Ag's filled d levels too high, so such a compound's gap is typically 0.6 to 1.1 eV too narrow, and can close."], "caution": "Some of these results are doubtful; see the notes after them.", "values": {"mean_surface_energy_J_per_m2": 0.34, "work_function_eV": [5.12, 5.54], "mean_tensile_surface_stress_averaged_over_directions_N_per_m": 0.2, "outer_atoms_move_out_from_slab_middle_A": [{"Se": 0.18}, {"Se": -0.18}]}, "structure": {"cell": {"a": 5.775, "c": 10.766}, "sites": [["Cu", "2a", 0, 0, 0], ["Hg", "2b", 0, 0, 0.5], ["Hg", "2c", 0, 0.5, 0.25], ["B", "2d", 0, 0.5, 0.75], ["Se", "8g", 0.1837, 0.2766, 0.8656]], "relaxed_in": "r²SCAN", "starting_structure": "a calculated one from the Alexandria database", "slab": {"atoms": 96, "thickness_A": 11.8, "surface_cell": {"a": 11.55, "b": 15.79, "gamma": 90.0}}}, "ground_state": {"method": "r²SCAN", "program": "dft", "energy_above_hull_meV_per_atom": 38, "magnetic_order": "none"}, "notes_on_the_results": {"notes": ["Relaxing forms new Hg–Hg bonds of 2.94 Å.", "It moves Hg atoms by up to 2.9 Å, so the values are of a face that has rearranged, and may no longer end as it was cut.", "The atoms of so soft a crystal can stay where the learned potential left them, with forces under the limit, so the outer atoms' moves are unsure.", "Another cut of this face gives 0.23 J/m², as the mean of its two sides."]}, "run_times": {"this_property": ["The learned potential PET-OMat, first guess at the structure, which DFT may not use (8 atoms): 9 s on 4 vCPUs (AMD EPYC).", "The learned potential PET-OMat, screening and relaxations of candidate slabs, 3 runs (at most 112 atoms): from 90 s (1 face) to 6.0 min (14 faces) on 16 vCPUs, summing to 9.8 min.", "r²SCAN relaxation in a fixed cell, 4 runs (cell with vacuum): from 68 s (24 atoms, 49 k-points, 6 steps) to 9.6 min (96 atoms, 12 k-points, 11 steps) on 16 vCPUs (AMD EPYC), summing to 16 min.", "r²SCAN single point, 8 runs: from 38 s (8 atoms, 1,024 k-points) to 5.6 min (96 atoms, 20 k-points, cell with vacuum) on 16 vCPUs (AMD EPYC), summing to 15 min.", "r²SCAN single point with band energies, 2 runs (cell with vacuum): 78 s (24 atoms, 64 k-points, bands at 20 k-points) and 3.8 min (48 atoms, 40 k-points, bands at 22 k-points) on 16 vCPUs (AMD EPYC).", "Together these used 12 vCPU-hours.", "These runs were for 4 cuts of its faces together."]}}